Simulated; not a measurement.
{"formula": "CuAlSiSe4", "space_group": "I-4", "property": "refractive index and optical absorption", "method": {"name": "r²SCAN by independent particles, moved to HSE06's gap, without excitons, local fields, phonons or spin–orbit coupling", "program": "dft", "known_error": "In our tests on 54 crystals with direct gaps over 1.2 eV, it missed the refractive index measured below the gap by 3% on average, while Abbe numbers were about a quarter too high, and absorption near the edge was often only half the measured."}, "notes": ["The onsets share the error of HSE06's gap. In our tests on 80 compounds of Cu or Ag, HSE06 missed the measured gap by 0.35 eV on average, and was usually too narrow.", "Coordinates of k are in the reciprocal axes of the conventional cell.", "The remaining notes are on the crystal's structure and ground state.", "r²SCAN puts Cu's and Ag's filled d levels too high, so such a compound's gap is typically 0.6 to 1.1 eV too narrow, and can close."], "values": {"refractive_index_at_long_wavelengths": 2.51, "electronic_permittivity": 6.3, "refractive_index_at_589_nm": 2.67, "birefringence_at_long_wavelengths": 0.01, "birefringence_at_589_nm": 0.001, "abbe_number": 12, "onset_of_direct_absorption_at_1_per_μm_eV": 3.2, "onset_above_band_gap_eV": 0.07, "onset_of_direct_absorption_at_10_per_μm_eV": 3.52, "direct_absorption_at_589_nm_per_μm": 0, "efficiency_of_an_ideal_solar_cell_0.5_μm_thick_by_direct_absorption_percent": 2.7}, "structure": {"cell": {"a": 5.627, "c": 10.281}, "sites": [["Cu", "2a", 0, 0, 0], ["Al", "2b", 0, 0, 0.5], ["Si", "2c", 0, 0.5, 0.25], ["Se", "8g", 0.2443, 0.2537, 0.367]], "relaxed_in": "r²SCAN", "starting_structure": "a calculated one, made by putting other elements into a structure from the Materials Project or the Crystallography Open Database and relaxing it with the learned potential PET-OMat"}, "ground_state": {"method": "r²SCAN", "program": "dft", "energy_above_hull_meV_per_atom": 9, "magnetic_order": "none"}, "notes_on_the_results": {"notes": ["Every transition is moved up by 0.75 eV, which makes the least direct gap 3.18 eV, as in HSE06. The band gap in HSE06 is 3.13 eV, and without phonons nothing is absorbed between the two.", "The transition across r²SCAN's least direct gap, at a point near k = (0, 0, 0.06), is allowed: its Kane energy 2|p|²/m is 3.64 eV, as a mean over polarisations (5.5 across c and 0.00 along c). That is summed over the 2 transitions within about 0.03 eV of the lowest. Another strong transition lies only 0.07 eV higher, and isn't counted.", "The polarisations' onsets lie close together: their spread, from where one reaches 1 per μm to where all do, is 0.06 eV.", "Up to 10 eV, the mean ε₂, smoothed, has peaks of 7.7 at 4.4 eV and 10 at 7.2 eV.", "Sunlight (AM1.5G) offers 1.2 mA/cm² above the band gap of 3.13 eV, of which a film 500 nm thick on a mirror, with no reflection at its front, absorbs 1.0 by direct transitions. With only the radiative loss of a perfect absorber with that gap, a film's efficiency would be 2.7%."]}, "run_times": {"this_property": ["HSE06 single point with band energies (7 atoms, 4×4×4 k-mesh, bands at 4 k-points): 28 s on 16 vCPUs (AMD EPYC).", "r²SCAN single point with independent-particle optics, 2 runs (7 atoms, 5×5×5 k-mesh): 14 s (1 k-point for the optics, 13 empty bands) and 1.9 min (31 empty bands) on 4 vCPUs (Intel Xeon 6975P-C).", "Together these used 16 vCPU-minutes."]}}